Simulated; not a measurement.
{"formula": "Nb3V4Fe2", "space_group": "P-1", "property": "Bader charges", "method": {"name": "r²SCAN, with Bader's analysis of the density", "program": "our DFT code", "known_error": "In our tests on over 100 crystals, our DFT code's and VASP's mean charges of an element differed by 0.01 e in the median, and by about 0.3 e at most, in perchlorates, where our DFT code's match a calculation with all the electrons."}, "notes": ["Sites are numbered by element in the order of the structure's list, and are given only where an element's atoms differ by 0.05 e or more.", "A Bader charge is not an oxidation state: in a salt it's usually smaller, and in an alloy it also counts how the atoms share the space.", "Our own script averages the atoms' charges, and gives any maximum of the density on a bond between two like atoms of a non-metal or metalloid to those atoms.", "Electrons between the atoms, as in an electride, count as an atom's unless the density has a maximum there.", "The remaining notes are on the crystal's structure and ground state.", "r²SCAN puts the magnetic metals Cr, Fe and Co too low in energy beside many of their compounds, so one that has been made can seem unstable, most of all where that element is among its competing phases.", "r²SCAN can give a metal moments that are too large, or that the real one lacks, and can choose the wrong order."], "caution": "The crystal's structure or ground state is in some doubt; see the notes after the results.", "structure": {"cell": {"a": 4.951, "b": 4.952, "c": 12.207, "alpha": 89.57, "beta": 89.38, "gamma": 60.52}, "sites": [["Nb", "2i", 0.1615, 0.6664, 0.2075], ["Nb", "2i", 0.1686, 0.6678, 0.4574], ["Nb", "2i", 0.496, 0.0017, 0.1234], ["V", "1a", 0, 0, 0], ["V", "1f", 0.5, 0, 0.5], ["V", "2i", 0.1669, 0.1659, 0.3322], ["V", "2i", 0.1739, 0.6648, 0.8351], ["V", "2i", 0.3339, 0.3344, 0.6678], ["Fe", "1c", 0, 0.5, 0], ["Fe", "1e", 0.5, 0.5, 0], ["Fe", "2i", 0.3328, 0.8343, 0.6672]], "relaxed_in": "r²SCAN", "starting_structure": "a guess, made by putting other elements into another crystal's structure, and relaxing or resizing it with learned potentials"}, "values": {"mean_charges_e": {"Nb": 0.57, "V": 0.14, "Fe": -1.13}, "charges_of_unlike_sites_e": {"V1": 0.27, "V2": 0.09, "V3": 0.11, "V4": 0.19, "V5": 0.09, "Fe1": -0.91, "Fe2": -0.92, "Fe3": -1.35}, "mean_basin_volumes_Å3": {"Nb": 16.2, "V": 12.6, "Fe": 15.6}}, "ground_state": {"method": "r²SCAN", "program": "our DFT code", "energy_above_hull_meV_per_atom": 5, "magnetic_order": "ferrimagnetic", "kind_of_order_is_decided_in_this_method": false}, "notes_on_the_results": {"notes": ["The remaining notes are on the crystal's structure and ground state.", "The magnetic order is undecided, since the lowest states are too close to rank with confidence."]}, "run_times": {"this_property": ["Our DFT code, r²SCAN single point with Bader charges (18 atoms, 360 k-points, spin-polarised): 5.3 min on 16 vCPUs (AMD EPYC)."]}}